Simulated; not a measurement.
{"formula": "RuSe2", "space_group": "P2_1/m", "property": "band gap", "method": {"name": "HSE06, without phonons or spin–orbit coupling, but for the values that name the coupling", "program": "dft", "known_error": "In our tests on 13 compounds of Ru, Rh or Os without moments, to which it gave under 2.3 eV, HSE06's gap was always wider than the measured one, by 0.35 eV on average."}, "notes": ["HSE06's band edges were sought on its k-mesh, at points where the ground state's bands lie at or near their edges, and where its own levels pointed to a narrower gap. So a place that symmetry doesn't fix is usually taken from those bands, and is only rough.", "The change that spin–orbit coupling makes to the gap is from HSE06 made self-consistent with it.", "Coordinates of k are in the reciprocal axes of the conventional cell."], "caution": "The crystal's structure or ground state is in some doubt; see the notes after the results.", "values": {"band_gap_eV": 0.43, "gap_type": "indirect", "valence_top_at": "near k = (0, 0.12, 0)", "conduction_bottom_at": "near k = (0.5, 0.45, 0)", "least_direct_gap_eV": 0.68, "least_direct_gap_at": "near k = (0, 0.12, 0)", "band_gap_with_spin_orbit_eV": 0.37, "conduction_bottom_with_spin_orbit_at": "zone-boundary point k = (0, 0, 0.5)", "least_direct_gap_with_spin_orbit_eV": 0.71}, "measured": ["Measured on RuSe2 (Pa-3): band gap 0.76 eV (single crystal, optical absorption).", "Measured on RuSe2 (Pa-3): optical gap 1.0 eV (298 K).", "Measured on RuSe2 (pyrite, Pa-3): optical gap 1.0 eV (polycrystal)."], "structure": {"cell": {"a": 5.781, "b": 3.577, "c": 5.849, "beta": 89.44}, "sites": [["Ru", "2e", 0.1992, 0.25, 0], ["Se", "2e", 0.5858, 0.25, 0.2133], ["Se", "2e", 0.9027, 0.25, 0.7228]], "relaxed_in": "r²SCAN+rVV10", "starting_structure": "a calculated one from the Alexandria database"}, "ground_state": {"method": "r²SCAN+rVV10", "program": "dft", "energy_above_hull_meV_per_atom": 139, "band_gap_eV": 0.16, "magnetic_order": "none"}, "notes_on_the_results": {"notes": ["The remaining notes are on the crystal's structure and ground state.", "The crystal lies 139 meV per atom above another structure of this formula, a measured one (COD 9014395) in space group Pa-3."]}, "run_times": {"this_property": ["HSE06 single point with band energies, 2 runs (6 atoms, 128 k-points): 21 s (bands at 7 k-points) and 30 s (bands at 4 k-points) on 16 vCPUs (Intel Xeon).", "HSE06 single point (6 atoms, 128 k-points): 23 s on 16 vCPUs (Intel Xeon).", "r²SCAN+SOC single point with band energies (6 atoms, 90 k-points, with a search for the band edges over many further k-points): 6 s on 16 vCPUs (AMD EPYC).", "HSE06+SOC single point with band energies, 2 runs (6 atoms, 128 k-points): 96 s (bands at 7 k-points) and 2.5 min (bands at 2 k-points) on 16 vCPUs.", "r²SCAN single point, 2 runs (6 atoms): 3 s (72 k-points) and 6 s (300 k-points) on 4 vCPUs (AMD EPYC).", "r²SCAN single point with band energies (6 atoms, 180 k-points, bands at 295 k-points): 4 s on 16 vCPUs (AMD EPYC).", "r²SCAN single point with band energies, 2 runs (6 atoms, 180 k-points): 4 s (bands at 9 k-points) and 5 s (bands at 34 k-points) on 4 vCPUs (AMD EPYC).", "Together these used 89 vCPU-minutes."]}}